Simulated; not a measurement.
{"subject": "MgZnO₂ with Sb on 12.5% of the Zn sites (2.6×10²¹ cm⁻³)", "series": ["Dopants on 12.5% of the Zn sites of MgZnO₂ (2.6×10²¹ cm⁻³)", "Sb on Zn in MgZnO₂"], "host": {"name": "MgZnO₂", "space_group": "Pmc2_1", "conventional_vectors_ang": {"a": [-3.265, 0.0, 0.0], "b": [0.0, 5.614, 0.0], "c": [0.0, 0.0, -5.153]}, "about": "Its lattice was relaxed beforehand in our DFT code, with r²SCAN. It's an ordered model of an alloy whose real crystals are usually disordered.", "conduction_edge_at": "Γ", "valence_edge_at": "Γ"}, "cell": {"about": "One neutral dopant in a periodic cell with the undoped lattice, so the dopants form an ordered array, all of them substitutional, with no pairs, clusters or compensating defects. It doesn't show whether so much can be dissolved, or how much of it would be active in a real sample. In particular, one neutral dopant can't form a negative DX centre by taking another's electron.", "formula": "Mg8Zn7O16Sb", "nearest_dopants_apart_ang": 7.6, "vectors_ang": [[0.0, -5.614, 5.153], [0.0, 5.614, 5.153], [-6.529, 0.0, -5.153]]}, "structure": {"method": "r²SCAN in VASP 6.6.1 (our patched build), on a k-mesh of 4×4×4, shifted off Γ, with our own optimiser. PBEsol first relaxed 6 starts with no symmetry in a cell of 64 atoms: the dopant on its site, with its neighbours moved out or in, with a bond broken in either of two ways, and shaken. r²SCAN then relaxed the lowest few there, each with the symmetry that it nearly had, and the best once more with no symmetry and a bond stretched. That search was repeated in a cell of 32 atoms, where free electrons cost more, and its best form, if new, was tried too. The lowest, and up to five others that might be lower at this concentration, were then relaxed in this cell. A form with less symmetry is taken only if it's lower by about 0.03 eV. In r²SCAN, a dopant whose valence differs from the replaced atom's began with a moment, and unless one is given lost it, or was lower without it. A hybrid's own relaxation, which wasn't run, might trap a carrier that this leaves free.", "known_error": "The search can miss a lower form for a dopant with two or more spare electrons. ", "site": "Zn site, beside 4 O", "point_group": "m", "keeps_the_site's_symmetry": true, "dopant's_move_ang": 0.33, "bonds_ang": ["O 2.220", "O 2.236", "O 2.240", "O 2.240"], "moment_bohr_magnetons": 1.0, "the_replaced_atom's_bonds_ang": ["O 1.972", "O 1.983", "O 1.983", "O 1.991"], "atoms_near_the_dopant_ang": ["Sb 0.000 0.000 0.000", "O 0.000 1.984 0.997", "O 0.000 -0.373 -2.205", "O -1.570 -1.315 0.908", "O 1.570 -1.315 0.908", "Zn 0.000 1.620 -2.501", "Mg -1.677 2.547 0.176", "Mg 1.677 2.547 0.176", "Zn -3.122 -0.258 0.160", "Zn 3.122 -0.258 0.160", "Mg -1.706 -1.238 -2.534", "Mg 1.706 -1.238 -2.534", "Zn 0.000 1.675 2.933", "O 0.000 -0.235 3.378", "O -1.598 2.524 -1.783", "O 1.598 2.524 -1.783", "Mg 1.615 -1.192 2.872", "Mg -1.615 -1.192 2.872", "Mg 1.654 -3.135 0.209", "Mg -1.654 -3.135 0.209", "O 3.253 1.603 0.802", "O -3.254 1.603 0.802", "O -3.249 -0.293 -1.824", "O 3.248 -0.293 -1.824"], "other_forms": [{"energy_over_it_eV": 0.18, "site": "Zn site, beside 4 O", "point_group": "m", "keeps_the_site's_symmetry": true, "dopant's_move_ang": 0.31, "bonds_ang": ["O 2.204", "O 2.204", "O 2.222", "O 2.240"]}], "notes": ["Here the host is distorted throughout the cell, which changes its bands too.", "Another site or form lies close, and the other methods might prefer it."]}, "lattice_strain": {"method": "r²SCAN in VASP 6.6.1 (our patched build): the doped cell's stress, less the undoped cell's and corrected for the plane waves' cutoff and the forces left on its atoms, over the host's stiffness. This is the strain that would free the cell, to first order, averaged over the dopant's orientations. It includes the free carriers' own effect. The bands below are at the undoped lattice, and the gap's further change is the undoped host's under this strain, in r²SCAN.", "known_error": "Against measured lattices, for 17 dopants in Si, Ge, diamond, GaAs, GaSb and two oxides, the median error in the strain over the dopants' density was 0.25 Å³, or 9%, with every sign right, which passed our check. In those oxides, Nb's in SrTiO₃ was 1% too large, and Sn's in In₂O₃ 37% too small. It has no layered host.", "mean_linear_strain_percent": 0.972, "by_axis_percent": {"along a": -0.799, "along b": 1.514, "along c": 2.2}, "linear_strain_over_the_dopants'_density_ang3": 3.67, "gap's_further_change_eV": -0.145}, "bands": {"method": "Each method is a self-consistent run in VASP 6.6.1 (our patched build) on the structure above, with a Gaussian smearing of 0.08 eV and no spin–orbit coupling. Our own script unfolds its orbitals by projecting them on the host's Bloch states. A doped cell's band edge is where most of the weight of the host's edge state has gone, so the dopant's own states may lie in the gap beyond it. Where the dopant splits degenerate states, an edge or valley is the mean of those that fold onto one k-point of the cell. Changes are from the same cell with no dopant, and an edge's own shift is against the mean potential at the cores of the host's atoms beyond the dopant's neighbours. A share on an atom is that of the weight within all the atoms' spheres. Carriers count as free where over half of their orbital (or 35%, if that gives a whole number of them) lies on the host's few states nearest the edge, or nearly all on its nearest dozen, and the edge itself holds some. Two filled orbitals that share one such state evenly count as one. The plane waves reach 430 eV, with the PAW files Mg_GW, O_GW, Sb_GW and Zn_GW. Levels are from the doped cell's valence edge, and their ranges are over the k-points that were run. The dopant's own are the states with over a quarter of their weight on it, within the energies that were looked at. For these levels, an edge that isn't well defined is taken as the undoped cell's, aligned by the potential at the cores, or, in a cell with no free carriers or partly filled band, as its lowest empty level, if that is higher.", "known_error": "Which of a dopant's carriers are bound, and its own levels, weren't checked against measurements, and one dopant in a cell can't be a mixture of charge states. Mo on 6.25% of In₂O₃'s In sites has no free electrons here in HSE06, though measured Mo-doped films have 2 to 5×10²⁰ cm⁻³. In our tests on F in ZnO and Al in Si, a cutoff of 620 eV with finer grids moved the meta-GGAs' change of gap, Fermi level and mass by at most 1%. For Al in 54 atoms of Si, a finer k-mesh moved HSE06's by 3%, 1% and under 1%. The array's shape matters. For 147 dopants in two shapes of cell, scaled to one concentration, r²SCAN's change of gap differed by a median of 0.012 eV (28% of it), and for one in ten by over 0.04 eV, or more than its own size.", "HSE06, a screened hybrid": {"k_mesh": "3×3×3, through Γ", "spin": "It was started with a moment, and the array's moments are all parallel. An edge's level is the two spins' mean.", "outcome": "It gives no free carriers.", "moment_bohr_magnetons": {"cell": 1.0, "in_the_dopant's_sphere": 0.39, "in_its_neighbours'": 0.21}, "undoped_gap_eV": 3.845, "conduction_edge": {"note": "It isn't well defined, since the dopant spreads its weight over levels that lie well apart.", "split_in_the_minority_spin_between": [{"shift_eV": -2.631, "weight_percent": 37}, {"shift_eV": 0.872, "weight_percent": 60}]}, "valence_edge": {"shift_eV": -0.111, "weight_kept_percent": 85, "on_the_dopant_percent": 0.2, "minority_spin_over_majority_eV": 0.024}, "gap_between_the_cell's_filled_and_empty_bands_at_the_k_points_run_eV": 1.062, "impurity_bands_in_the_gap": [{"spin": "majority", "mean_eV": 1.32, "range_eV": [0.98, 1.39], "filled_percent": 100, "on_the_dopant_percent": 26, "on_its_neighbours_percent": 61, "can_hold_electrons": 1}, {"spin": "minority", "mean_eV": 1.67, "range_eV": [1.33, 1.76], "filled_percent": 100, "on_the_dopant_percent": 29, "on_its_neighbours_percent": 59, "can_hold_electrons": 1}, {"spin": "majority", "mean_eV": 3.56, "range_eV": [3.35, 3.72], "filled_percent": 100, "on_the_dopant_percent": 53, "on_its_neighbours_percent": 29, "can_hold_electrons": 1}], "dopant's_own_levels": [{"shell": "s", "spin": "minority", "range_at_its_few_k_points_eV": [1.6, 1.76], "on_the_dopant_percent": 29}, {"shell": "p", "spin": "majority", "range_at_its_few_k_points_eV": [3.35, 3.7], "on_the_dopant_percent": 53}, {"shell": "p", "spin": "minority", "range_at_its_few_k_points_eV": [4.85, 6.84], "on_the_dopant_percent": 43}, {"shell": "p", "spin": "majority", "range_at_its_few_k_points_eV": [5.15, 6.64], "on_the_dopant_percent": 44}], "energies_looked_at_eV": [-1.2, 8.3], "notes": ["Its k-mesh is too coarse to give a wide band's mean level or filling, and may part one such band into several entries."]}, "r²SCAN, a meta-GGA": {"k_mesh": "6×6×6, shifted off Γ", "spin": "It was started with a moment, and the array's moments are all parallel. An edge's level is the two spins' mean.", "outcome": "It gives no free carriers.", "moment_bohr_magnetons": {"cell": 1.0, "in_the_dopant's_sphere": 0.37, "in_its_neighbours'": 0.23}, "undoped_gap_eV": 2.657, "conduction_edge": {"note": "It isn't well defined, since the dopant spreads its weight over levels that lie well apart.", "split_in_the_minority_spin_between": [{"shift_eV": -1.872, "weight_percent": 41}, {"shift_eV": 0.909, "weight_percent": 54}]}, "valence_edge": {"shift_eV": -0.111, "weight_kept_percent": 84, "on_the_dopant_percent": 0.2, "minority_spin_over_majority_eV": 0.021}, "gap_between_the_cell's_filled_and_empty_bands_at_the_k_points_run_eV": 0.446, "impurity_bands_in_the_gap": [{"spin": "majority", "mean_eV": 0.96, "range_eV": [0.63, 1.06], "filled_percent": 100, "on_the_dopant_percent": 23, "on_its_neighbours_percent": 60, "can_hold_electrons": 1}, {"spin": "minority", "mean_eV": 1.26, "range_eV": [0.9, 1.38], "filled_percent": 100, "on_the_dopant_percent": 27, "on_its_neighbours_percent": 59, "can_hold_electrons": 1}, {"spin": "majority", "mean_eV": 3.03, "range_eV": [2.78, 3.19], "filled_percent": 100, "on_the_dopant_percent": 50, "on_its_neighbours_percent": 30, "can_hold_electrons": 1}], "dopant's_own_levels": [{"shell": "p", "lies": "in the gap", "spin": "majority", "mean_eV": 3.03, "range_eV": [2.78, 3.18], "filled_percent": 100, "on_the_dopant_percent": 50}, {"shell": "p", "lies": "in the conduction band", "spin": "minority", "mean_eV": 4.76, "range_eV": [3.77, 6.33], "filled_percent": 0, "on_the_dopant_percent": 41}, {"shell": "p", "lies": "in the conduction band", "spin": "majority", "mean_eV": 4.83, "range_eV": [3.97, 6.22], "filled_percent": 0, "on_the_dopant_percent": 41}], "energies_looked_at_eV": [-1.2, 7.1]}, "TASK, a meta-GGA made for band gaps": {"k_mesh": "6×6×6, shifted off Γ", "spin": "It was started with a moment, and the array's moments are all parallel. An edge's level is the two spins' mean.", "outcome": "It gives no free carriers.", "moment_bohr_magnetons": {"cell": 1.0, "in_the_dopant's_sphere": 0.41, "in_its_neighbours'": 0.21}, "undoped_gap_eV": 3.776, "conduction_edge": {"note": "It isn't well defined, since the dopant spreads its weight over levels that lie well apart.", "split_in_the_minority_spin_between": [{"shift_eV": -2.79, "weight_percent": 32}, {"shift_eV": 0.8, "weight_percent": 64}]}, "valence_edge": {"shift_eV": -0.118, "weight_kept_percent": 83, "on_the_dopant_percent": 0.2, "minority_spin_over_majority_eV": 0.021}, "gap_between_the_cell's_filled_and_empty_bands_at_the_k_points_run_eV": 0.957, "impurity_bands_in_the_gap": [{"spin": "majority", "mean_eV": 1.03, "range_eV": [0.79, 1.12], "filled_percent": 100, "on_the_dopant_percent": 24, "on_its_neighbours_percent": 61, "can_hold_electrons": 1}, {"spin": "minority", "mean_eV": 1.37, "range_eV": [1.1, 1.47], "filled_percent": 100, "on_the_dopant_percent": 27, "on_its_neighbours_percent": 60, "can_hold_electrons": 1}, {"spin": "majority", "mean_eV": 3.31, "range_eV": [3.09, 3.44], "filled_percent": 100, "on_the_dopant_percent": 52, "on_its_neighbours_percent": 31, "can_hold_electrons": 1}], "dopant's_own_levels": [{"shell": "s", "lies": "in the gap", "spin": "minority", "mean_eV": 1.37, "range_eV": [1.14, 1.47], "filled_percent": 100, "on_the_dopant_percent": 27}, {"shell": "p", "lies": "in the gap", "spin": "majority", "mean_eV": 3.31, "range_eV": [3.09, 3.44], "filled_percent": 100, "on_the_dopant_percent": 52}, {"shell": "p", "lies": "in the conduction band", "spin": "minority", "mean_eV": 5.42, "range_eV": [4.4, 7.13], "filled_percent": 0, "on_the_dopant_percent": 45}, {"shell": "p", "lies": "in the conduction band", "spin": "majority", "mean_eV": 5.43, "range_eV": [4.67, 6.92], "filled_percent": 0, "on_the_dopant_percent": 45}], "energies_looked_at_eV": [-1.1, 7.9]}, "LAK, a meta-GGA made for gaps and bonding": {"k_mesh": "6×6×6, shifted off Γ", "spin": "It was started with a moment, and the array's moments are all parallel. An edge's level is the two spins' mean.", "outcome": "It gives no free carriers.", "moment_bohr_magnetons": {"cell": 1.0, "in_the_dopant's_sphere": 0.37, "in_its_neighbours'": 0.23}, "undoped_gap_eV": 2.852, "conduction_edge": {"note": "It isn't well defined, since the dopant spreads its weight over levels that lie well apart.", "split_in_the_minority_spin_between": [{"shift_eV": -1.967, "weight_percent": 40}, {"shift_eV": 0.905, "weight_percent": 56}]}, "valence_edge": {"shift_eV": -0.111, "weight_kept_percent": 84, "on_the_dopant_percent": 0.1, "minority_spin_over_majority_eV": 0.022}, "gap_between_the_cell's_filled_and_empty_bands_at_the_k_points_run_eV": 0.678, "impurity_bands_in_the_gap": [{"spin": "majority", "mean_eV": 1.0, "range_eV": [0.67, 1.09], "filled_percent": 100, "on_the_dopant_percent": 24, "on_its_neighbours_percent": 60, "can_hold_electrons": 1}, {"spin": "minority", "mean_eV": 1.35, "range_eV": [1.0, 1.47], "filled_percent": 100, "on_the_dopant_percent": 29, "on_its_neighbours_percent": 58, "can_hold_electrons": 1}, {"spin": "majority", "mean_eV": 3.01, "range_eV": [2.76, 3.16], "filled_percent": 100, "on_the_dopant_percent": 50, "on_its_neighbours_percent": 31, "can_hold_electrons": 1}], "dopant's_own_levels": [{"shell": "s", "lies": "in the gap", "spin": "minority", "mean_eV": 1.36, "range_eV": [1.06, 1.47], "filled_percent": 100, "on_the_dopant_percent": 29}, {"shell": "p", "lies": "in the gap", "spin": "majority", "mean_eV": 3.01, "range_eV": [2.76, 3.15], "filled_percent": 100, "on_the_dopant_percent": 50}, {"shell": "p", "lies": "in the conduction band", "spin": "majority", "mean_eV": 5.04, "range_eV": [4.17, 6.44], "filled_percent": 0, "on_the_dopant_percent": 42}, {"shell": "p", "lies": "in the conduction band", "spin": "minority", "mean_eV": 5.09, "range_eV": [4.07, 6.78], "filled_percent": 0, "on_the_dopant_percent": 42}], "energies_looked_at_eV": [-1.2, 7.3]}, "agreement": "The methods agree on the number of free carriers."}, "run_times": ["PBEsol relaxation of a doped cell in VASP, 12 runs (32 to 64 atoms): 61 to 776 s each on 8 vCPUs (AMD EPYC, Intel Xeon).", "r²SCAN relaxation of a doped cell in VASP, 7 runs (32 to 64 atoms): 1,142 to 5,066 s each on 32 vCPUs (AMD EPYC, Intel Xeon).", "r²SCAN relaxation of a doped cell in VASP, 5 runs (32 atoms): 1,439 to 3,004 s each on 16 vCPUs (AMD EPYC, Intel Xeon).", "r²SCAN stress of the doped cell in VASP (32 atoms): 1,122 s on 32 vCPUs (AMD EPYC).", "r²SCAN stress of the undoped cell in VASP (32 atoms): 444 s on 32 vCPUs (AMD EPYC).", "r²SCAN bands of the doped cell in VASP (32 atoms): 963 s on 32 vCPUs (AMD EPYC).", "r²SCAN bands of the undoped cell in VASP (32 atoms): 404 s on 32 vCPUs (AMD EPYC).", "TASK bands of the doped cell in VASP (32 atoms): 801 s on 32 vCPUs (AMD EPYC).", "TASK bands of the undoped cell in VASP (32 atoms): 360 s on 32 vCPUs (AMD EPYC).", "LAK bands of the doped cell in VASP (32 atoms): 780 s on 32 vCPUs (AMD EPYC).", "LAK bands of the undoped cell in VASP (32 atoms): 574 s on 32 vCPUs (Intel Xeon).", "HSE06 bands of the doped cell in VASP (32 atoms): 3,926 s on 32 vCPUs (Intel Xeon).", "HSE06 bands of the undoped cell in VASP (32 atoms): 1,768 s on 32 vCPUs (Intel Xeon)."]}